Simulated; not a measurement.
{"formula": "Cs2SnP2Se6", "space_group": "P2_1/c", "property": "the band gap in LAK, TASK, mTASK or HLE17, semilocal stand-ins for a hybrid", "method": {"name": "a meta-GGA made for gaps, starting from the crystal as relaxed in r²SCAN+rVV10", "program": "VASP 6.6.1", "settings": {"functional": "mTASK"}, "run_in": "mTASK", "in_general": "Each meta-GGA is self-consistent on the ground state's structure and magnetic order, without spin–orbit coupling. Against measured gaps, our mean signed errors for s–p semiconductors and for insulators over 4.5 eV were: TASK +0.1 and −0.5 eV, mTASK +0.4 and +0.5, LAK −0.2 and −2.4, HLE17 −0.3 and −1.7, and r²SCAN −0.6 and −2.5. All were low for oxides with empty d shells, and TASK averaged −0.7 in oxides and fluorides. VASP gives the levels, and our own scripts find the band edges. Any check in GPAW calls Libxc through a wrapper of our own for LAK and HLE17, and makes some of its PAW files afresh."}, "structure": {"cell": {"a": 10.08, "b": 12.77, "c": 11.274, "beta": 94.26}, "sites": [["Cs", "4e", 0.1093, 0.1628, 0.1012], ["Cs", "4e", 0.3426, 0.6549, 0.8418], ["Sn", "4e", 0.2871, 0.0254, 0.7242], ["P", "4e", 0.0165, 0.0408, 0.4125], ["P", "4e", 0.4684, 0.5797, 0.4648], ["Se", "4e", -0.0038, 0.582, 0.7743], ["Se", "4e", 0.1532, 0.65, 0.1138], ["Se", "4e", 0.2073, 0.1163, 0.4279], ["Se", "4e", 0.2484, 0.564, 0.4421], ["Se", "4e", 0.4621, 0.1976, 0.91], ["Se", "4e", 0.4559, 0.0946, 0.2106]], "relaxed_in": "r²SCAN+rVV10", "starting_structure": "a measured one from the Crystallography Open Database"}, "values": {"band_gap_in_mTASK_in_eV": 3.11, "excess_of_the_least_direct_gap_over_the_band_gap_in_mTASK_in_eV": 0.01}, "notes_on_the_results": {"notes": ["Band gap in mTASK, by VASP, on the structure that r²SCAN+rVV10 gave: 3.11 eV, indirect, from a point near k = (0.08, 0, 0.16) to Γ. At their nearest, the two edges' k-points lie 0.11 Å⁻¹ apart. The least direct gap is 3.12 eV, at Γ. Here k is in the reciprocal axes of the conventional cell.", "Band gap in r²SCAN+rVV10 itself, by our DFT code in the ground state: 2.21 eV, direct, at Γ."]}, "run_times": {"this_calculation": ["VASP, mTASK ground state and band-edge search (44 atoms, 8 k-points): 56 min on 16 vCPUs (Intel Xeon)."]}}